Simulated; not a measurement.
{"formula": "SrAu6In2Al2", "space_group": "C2/m", "property": "Mössbauer parameters", "of": {"nucleus": "197Au"}, "method": {"name": "r²SCAN", "program": "dft", "known_error": "Those of linear gold(I) were 11 to 38% too small, and those of square-planar gold(III) up to 1.9 mm/s off, most of all where the measured one is near zero."}, "notes": ["Spin–orbit coupling is left out, which can move the gradients at and beside Au and In. In our tests it moved some heavy elements' by next to nothing, and Bi's in Bi₂Se₃ by over half.", "The line was fitted to shifts from −1.47 to +2.45 mm/s, so one outside that range may be further off."], "caution": "The crystal's structure or ground state is in some doubt; see the notes after the results.", "structure": {"cell": {"a": 13.383, "b": 4.263, "c": 10.048, "beta": 128.4}, "sites": [["Sr", "2a", 0, 0, 0], ["Au", "4i", 0.3173, 0, 0.3562], ["Au", "4i", 0.336, 0, 0.6747], ["Au", "4i", 0.3945, 0, 0.1511], ["In", "4i", 0.057, 0, 0.3939], ["Al", "4i", 0.2288, 0, 0.8332]], "relaxed_in": "r²SCAN", "starting_structure": "a calculated one from the Alexandria database"}, "values": {"sites": {"Au1": {"isomer_shift_mm_per_s": null, "quadrupole_splitting_mm_per_s": 1.97, "Vzz_1e21_V_per_m2": 18.4, "asymmetry": 0.2, "Vzz_axis": "at 71° to its shortest bond (to Al)"}, "Au2": {"isomer_shift_mm_per_s": null, "quadrupole_splitting_mm_per_s": -1.45, "Vzz_1e21_V_per_m2": -12.9, "asymmetry": 0.58, "Vzz_axis": "at 32° to its shortest bond (to Al)"}, "Au3": {"isomer_shift_mm_per_s": null, "quadrupole_splitting_mm_per_s": -1.62, "Vzz_1e21_V_per_m2": -14.1, "asymmetry": 0.72, "Vzz_axis": "at 65° to its shortest bond (to Al)"}}}, "ground_state": {"method": "r²SCAN", "program": "dft", "energy_above_hull_meV_per_atom": 51, "magnetic_order": "none"}, "notes_on_the_results": {"notes": ["The parameters are for atoms at rest. Velocities are for the γ ray of 77.3 keV. The splitting has the sign of eQVzz, for the ground level's tabulated quadrupole moment Q of +547 mb (Stone, IAEA, INDC(NDS)-0833, 2021). A site's number counts its element's sites in the structure's order.", "At Au1 the isomer shift comes out as +3.01 mm/s.", "At Au2 the isomer shift comes out as +2.86 mm/s.", "At Au3 the isomer shift comes out as +4.12 mm/s.", "By Löwdin's projections in the DFT code, Au1's d orbitals hold 9.67 electrons, and dxy + dx²−y² − (dxz + dyz)/2 − dz² is −0.04, with z along the axis of Vzz; Au2's d orbitals hold 9.67 electrons, and dxy + dx²−y² − (dxz + dyz)/2 − dz² is +0.04, with z along the axis of Vzz; Au3's d orbitals hold 9.63 electrons, and dxy + dx²−y² − (dxz + dyz)/2 − dz² is −0.02, with z along the axis of Vzz. These counts move charge from anions to cations, so they compare only between sites with like neighbours, and to about 0.03 electron. A positive imbalance makes Vzz more positive, but uneven p orbitals, which aren't counted, often outweigh it.", "The isomer shift is against a source in Pt, from the density at the nucleus by a straight line that is fitted to the measured shifts of 12 sites. It misses those by nearly a fifth of their range, so the shift isn't given as a value.", "The remaining notes are on the crystal's structure and ground state.", "The crystal's relaxation moved far from the starting structure.", "The crystal's relaxation began in space group P-1 with 11 atoms in the primitive cell, and ended within 0.03 Å of the higher symmetry of space group C2/m."]}, "run_times": {"this_property": ["r²SCAN single point with electric field gradients (11 atoms, 960 k-points): 2.2 min on 16 vCPUs (Intel Xeon).", "r²SCAN single point with electric field gradients on a coarser k-mesh as a check (11 atoms, 432 k-points): 4.4 min on 4 vCPUs (Intel Xeon).", "r²SCAN single point (11 atoms, 432 k-points): 81 s on 16 vCPUs (Intel Xeon).", "Together these used 74 vCPU-minutes."]}}